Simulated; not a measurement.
{"formula": "AgScS2", "space_group": "C2/m", "property": "lattice thermal conductivity", "of": {"temperature_K": 300}, "method": {"name": "the phonons' Boltzmann equation by relaxation times, with three-phonon and isotope scattering, and wave-like tunnelling between branches, on forces from r²SCAN", "program": "The DFT code and phono3py 4.13, with our own scripts for the force constants", "known_error": "In our tests near 300 K, some in PBEsol, crystals that were too anharmonic for this method or had imaginary modes came out at 0.3 to 4 times the measured value."}, "notes": ["The crystal is taken as perfectly ordered, and any mixing of its elements on one kind of site, as in a solid solution, would usually lower the conductivity, and greatly if their masses differ widely.", "Wavevectors q are in the reciprocal axes of the conventional cell.", "The remaining notes are on the crystal's structure and ground state.", "r²SCAN puts Cu's and Ag's filled d levels too high, so such a compound's gap is typically 0.6 to 1.1 eV too narrow, and can close."], "caution": "Some of these results are doubtful; see the notes after them.", "structure": {"cell": {"a": 14.095, "b": 3.744, "c": 6.524, "beta": 101.1}, "sites": [["Ag", "4i", 0.0263, 0, 0.2338], ["Sc", "4i", 0.2538, 0, 0.2495], ["S", "4i", 0.1476, 0, 0.8785], ["S", "4i", 0.3521, 0, 0.6253]], "relaxed_in": "r²SCAN", "starting_structure": "a calculated one from the Alexandria database"}, "values": {"conductivity_W_per_m_K": null}, "ground_state": {"method": "r²SCAN", "program": "dft", "energy_above_hull_meV_per_atom": 0, "magnetic_order": "none"}, "notes_on_the_results": {"notes": ["The conductivity isn't settled, since the fitted force constants give imaginary phonons, among them one of 4i cm⁻¹ at q = (0, 1/3, 1/2) (in the Brillouin zone of C2/m), moving the atoms mostly along c, with 99% of its kinetic energy on Ag, which may be the fit's error or a real instability.", "With the imaginary modes simply left out, phono3py gives 1.1 W/(m K) at 300 K, as a mean over directions, with principal values from 0.60 to 1.3. That is by relaxation times and tunnelling, and without four-phonon scattering. It may be far off, and counts as no value. In our test in DFT, five real crystals with modes of up to 110i cm⁻¹ came out at 0.3 to 1.9 times their measured conductivities.", "In its harmonic spectrum, by frozen waves, a mode at Γ or on the zone's boundary is too soft, beside the calculation's noise, to be sure of its frequency or that it's real."]}, "run_times": {"this_property": ["Drawing of randomly displaced supercells: 2 s on 4 vCPUs (AMD EPYC).", "r²SCAN single point, 110 runs: from 15 s (24 atoms, 12 k-points) to 33 s (40 atoms, 2×2×2 k-mesh) on 4 vCPUs (AMD EPYC), summing to 46 min.", "r²SCAN single point, 72 runs: from 8 s (32 atoms, 18 k-points) to 36 s (40 atoms, 12 k-points) on 16 vCPUs (AMD EPYC), summing to 15 min.", "r²SCAN DFPT permittivity and Born charges with their ground state (8 atoms, 96 k-points, further k-points of its own for the field's response): 30 s on 16 vCPUs (AMD EPYC).", "phono3py, harmonic phonons, after a fit of force constants to given forces (8 atoms, 1,350 q-points): 55 s on 16 vCPUs (AMD EPYC).", "phono3py, phonon Boltzmann transport by relaxation times with three-phonon scattering, after a fit of force constants to given forces (8 atoms, 1,350 q-points): 4.0 min on 16 vCPUs (AMD EPYC).", "Together these used 8.5 vCPU-hours."]}}